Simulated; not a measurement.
{"step": "ZrF4* + AlH3* → AlH3F* + ZrF3*", "face": "D0₂₃-ZrAl₃(110)", "about": "Part of a network of reactions for the thermal atomic layer deposition of ZrAl3 on itself. The slab was cut from the crystal at rev-vdW-DF2's lattice (a = 4.007, c = 17.296 Å), and is 8.6 Å thick, with its lowest 57% of atoms held and Al outermost. In rev-vdW-DF2 it had the lowest surface energy of 26 endings of 5 low-index faces that aren't polar, each in its smallest cell, at chemical potentials midway between those of the film's equilibria with its two neighbouring solids. In rev-vdW-DF2's tests of this slab with Cl, CO and an adatom, a finer k-mesh than the energies' moved an energy of adsorption by up to 0.03 eV (1.9%), a wider cell (where the site was the same) by 0.01 eV (0.7%), and more held layers by 0.05 eV (3.6%), where the percentages are of those energies' mean size. The film is taken to be this form of the crystal, though it may grow in another, or be amorphous.", "method": "Plane-wave PAW DFT in our DFT code. rev-vdW-DF2 made the structures and vibrations, from starts that learned potentials proposed, and r²SCAN+rVV10, optB88-vdW and RPBE are single points on those structures. optB88-vdW is close kin to rev-vdW-DF2, so their agreement shows little, and RPBE has no dispersion, so it binds large fragments too weakly. A star marks what is adsorbed. Each fragment is alone in its cell on a clean face, where a film that grows is crowded and rough. Energies are electronic, with no zero-point energy unless they say so. The slab is Al66Zr18, with its lowest 48 atoms held, in a cell of 1.47 nm² by 25 Å, with a dipole correction. Its k-mesh is 2×2 shifted for structures and 3×3 shifted for energies, which are extrapolated from a Gaussian smearing of 0.2 eV. Each energy had a search for lower electronic states. rev-vdW-DF2's also tested for a magnet, and the other methods have spin only where it found one. Wavenumbers are with the slab held still, so by the reduced mass the stretch of a bond to one of its atoms is too low, by up to about half where that atom is much the lighter. Reactants and products are each at their lowest found, and apart, from runs that aren't among those timed here. For a metal complex that any cycle doses, a whole silane, H2, O2, O3 and N2O, that is only among the forms in which it lands from the gas. Atoms count as bonded within 1.22 times the sum of their covalent radii plus 0.1 Å, and hollows of different stacking aren't told apart.", "search": "The learned potential PET-MAD began 18 scans and 40 guesses with the bonds half made, and refined the lowest, which it also tried at 24 other places. Another learned potential climbed from 32 copies of the lowest tops. DFT tried 2 of the lowest paths, and a lower one may exist. Moves between sites and conformers are taken to be faster than the step. One calculator jumped between all these structures, which is the likely cause of any warning on its trajectory's energy.", "known_errors": ["Against 15 barriers of small molecules on Ru, Rh, Ir and NiAl, derived from measurements (three are those of functionals that match molecular beams, one of them RPBE), the mean absolute error was 0.41 eV (46% of the mean size) in rev-vdW-DF2, 0.50 (55%) in r²SCAN+rVV10, 0.35 (39%) in optB88-vdW and 0.16 (18%) in RPBE. On average rev-vdW-DF2 put the 7 from the gas 0.56 eV (77%) too low, the 5 splittings on the surface 0.29 eV (31%) too low and the 3 recombinations 0.28 eV (22%) too high. In rev-vdW-DF2, 29 differences between them of over 0.2 eV (0.87 on average) were 58% off, and 86% had the right sign. So rev-vdW-DF2 missed our pass mark (0.2 eV and 25%, with differences under 50% off and 85% right in sign). RPBE met it. Trends between faces are barely tested. No measured case had a halogen, a precursor or a large ligand, or was on Mo or a silicide.", "In all 26 whole reactions that were checked against tabulated enthalpies (of metal halides, carbonyls and RuO₄), all four methods put the way from the gaseous precursor to the film too far uphill, by a mean 1.6 to 1.9 eV a molecule (47% to 57% of the mean size). Their spread doesn't show this error, and how it's shared among the steps is unknown.", "A random 162 steps were searched again on PET-MAD alone, about three times as hard and from another seed. In rev-vdW-DF2 its top was over 0.1 eV lower (about 14% of a typical barrier) in 24, and that much higher in 11. Only 10 of the lower ones were converged saddles that lead to the products, and those were at most 0.5 eV lower.", "As a test of the program alone, VASP made r²SCAN+rVV10 single points on the same structures for 1099 steps of smaller fragments without spin. Its barriers differed from our DFT code's by a mean 0.004 eV (0.6% of their mean size), and by at most 0.03."], "outcome": "The top is a saddle that was converged on DFT's forces, with a negative curvature along its mode. DFT relaxations from its two sides gave the structures before and after it. Those could stop at 0.05 eV/Å, so either may be a shelf and no true minimum.", "top_above_the_reactants_eV": {"rev-vdW-DF2": 1.28, "r²SCAN+rVV10": 1.39, "optB88-vdW": 1.31, "RPBE": 1.25, "range": "0.14 eV, 11% of their mean size (0.11 eV without RPBE)"}, "reaction_energy_eV": {"rev-vdW-DF2": 0.94, "r²SCAN+rVV10": 1.03, "optB88-vdW": 0.96, "RPBE": 0.82, "range": "0.21 eV, 22% of their mean size (0.09 eV without RPBE)", "signs": "agree"}, "rates": {"about": "By transition-state theory, at kT/h over the highest in free energy of the top and the two sides, with no tunnelling, diffusion or count of equivalent paths. Where two fragments meet, a constant is per site, and is to be multiplied by both coverages. The adsorbate's atoms vibrate harmonically on a rigid slab, with imaginary modes and those under 50 cm⁻¹ raised to that, which understates the entropy of what is loosely bound.", "°C": [200, 300, 400], "forward": {"rev-vdW-DF2_zero_point_change_to_the_top_eV": -0.02, "rev-vdW-DF2_prefactor_over_the_top_at_300_°C_per_s": "2.9e+13", "log10_rate_constant_per_s": {"rev-vdW-DF2": [0.0, 2.4, 4.1], "r²SCAN+rVV10": [-1.2, 1.4, 3.2], "optB88-vdW": [-0.3, 2.1, 3.8], "RPBE": [0.3, 2.6, 4.2], "range": [1.5, 1.2, 1.0], "range_without_RPBE": [1.2, 1.0, 0.9]}}, "backward": {"rev-vdW-DF2_zero_point_change_to_the_top_eV": -0.02, "rev-vdW-DF2_prefactor_over_the_top_at_300_°C_per_s": "5.5e+12", "log10_rate_constant_per_s": {"rev-vdW-DF2": [9.3, 10.0, 10.4], "r²SCAN+rVV10": [9.0, 9.7, 10.2], "optB88-vdW": [9.2, 9.8, 10.3], "RPBE": [8.3, 9.1, 9.7], "range": [1.0, 0.9, 0.7], "range_without_RPBE": [0.3, 0.3, 0.2]}}}, "in_rev-vdW-DF2": {"apart": {"ZrF4*": "Zr to 4 Al and 1 Zr; F to 1 Al (×4)", "AlH3*": "Al to 2 Al and 1 Zr; H to 1 Al (×2)", "AlH3F*": "Al to 2 Al and 1 Zr; F to 1 Al; H to 1 Al; H to 1 Al and 1 Zr", "ZrF3*": "Zr to 5 Al; F to 1 Al (×2)"}, "along_the_path": {"before": {"eV_against_the_top_on_the_structures_mesh": -0.78, "parting_Zr1–F4_Å": 2.11, "forming_F4–Al6_Å": 3.96, "bonded": "Zr to 4 Al and 1 Zr; F to 1 Al (×4); Al to 2 Al and 1 Zr; H to 1 Zr; H to 1 Al"}, "top": {"eV_against_the_top_on_the_structures_mesh": 0.0, "parting_Zr1–F4_Å": 2.68, "forming_F4–Al6_Å": 2.23, "bonded": "Zr to 4 Al and 1 Zr; F to 1 Al (×3); Al to 2 Al and 1 Zr; H to 1 Al and 1 Zr; H to 1 Al"}, "after": {"eV_against_the_top_on_the_structures_mesh": -0.2, "parting_Zr1–F4_Å": 3.53, "forming_F4–Al6_Å": 1.85, "bonded": "Zr to 4 Al and 1 Zr; F to 1 Al (×3); Al to 3 Al and 1 Zr; H to 1 Al and 1 Zr; H to 1 Al"}}, "at_the_top": {"bonds_to_the_slab_Å": {"Zr1–Zr(s)": [3.02], "Zr1–Al(s)": [3.02, 3.07, 3.13, 3.28], "F2–Al(s)": [1.92], "F4–Al(s)": [1.85], "F5–Al(s)": [1.96], "Al6–Al(s)": [2.67, 3.02], "Al6–Zr(s)": [2.87], "H7–Al(s)": [1.81], "H7–Zr(s)": [1.97], "H9–Al(s)": [1.79]}, "own_bonds_Å": {"Zr1–F2": 2.07, "Zr1–F3": 1.92, "Zr1–F4": 2.68, "Zr1–F5": 2.07, "F4–Al6": 2.23, "Al6–H7": 1.85, "Al6–H8": 1.58, "Al6–H9": 1.76}, "bader_charge_e": -2.29, "bader_charges_e": {"Zr1": 1.76, "F2": -0.84, "F3": -0.69, "F4": -0.95, "F5": -0.85, "Al6": 1.72, "H7": -0.87, "H8": -0.68, "H9": -0.87}, "work_function_eV": {"clean": 4.21, "with_it": 4.34}, "d_band_centre_of_the_bonded_atoms_when_clean_eV": 1.24, "largest_move_of_a_slab_atom_Å": 0.23, "wavenumbers_cm-1": "182i 76 83 103 108 117 144 147 165 195 219 230 241 271 364 427 431 438 478 495 583 613 1137 1176 1220 1391 1885", "structure_Å": "Zr1 0.00 0.00 1.57; F2 -2.06 0.03 1.82; F3 1.46 0.85 2.48; F4 -0.90 2.51 1.75; F5 0.31 -2.04 1.74; Al6 -2.87 3.48 1.39; H7 -3.02 1.97 0.34; H8 -3.45 2.96 2.77; H9 -3.04 5.23 1.54; Zr(s) -0.02 0.10 -1.44; Al(s) -0.35 2.60 -0.02; Al(s) -2.55 0.25 -0.02; Al(s) 2.62 -0.48 -0.34; Al(s) 0.58 -2.55 -0.14; Zr(s) -2.95 2.87 -1.41; Al(s) -3.54 5.57 -0.14"}}, "run_times": ["a search for a fragment's poses with the learned potential PET-MAD (89 atoms): 820 s on 16 vCPUs (AMD EPYC).", "a search for a step's saddles with the learned potential PET-MAD (93 atoms): 2,408 s on 16 vCPUs (Intel Xeon).", "rev-vdW-DF2 search for a saddle and its ends in our DFT code, with the learned potential PET-MAD choosing the steps (93 atoms): 413 s on 16 vCPUs (AMD EPYC).", "rev-vdW-DF2 relaxation of a slab in our DFT code (84 atoms): 34 s on 16 vCPUs (Intel Xeon).", "rev-vdW-DF2 single point on a slab in our DFT code, with a search for lower electronic states, 3 runs (84 to 93 atoms): 63 to 272 s each on 16 vCPUs (AMD EPYC, Intel Xeon).", "r²SCAN+rVV10 single point on a slab in our DFT code, with a search for lower electronic states, 2 runs (84 to 93 atoms): 99 to 120 s each on 16 vCPUs (AMD EPYC).", "optB88-vdW single point on a slab in our DFT code, with a search for lower electronic states, 2 runs (84 to 93 atoms): 56 to 103 s each on 16 vCPUs (AMD EPYC, Intel Xeon).", "RPBE single point on a slab in our DFT code, with a search for lower electronic states, 2 runs (84 to 93 atoms): 31 to 68 s each on 16 vCPUs (AMD EPYC, Intel Xeon).", "searches for saddles and their ends with a learned potential, and not DFT (93 atoms): 27 s on one shared H100.", "rev-vdW-DF2 force constants of an adsorbate by finite differences in our DFT code, 2 runs (93 atoms): 559 to 1,871 s each on 16 vCPUs (Intel Xeon)."]}